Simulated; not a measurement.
{"formula": "CdFe2O4", "space_group": "Fd-3m", "property": "relaxed structure and ground state", "method": {"name": "vdW-DF2", "program": "VASP 6.6.1", "in_general": "The crystal is relaxed with density functional theory in VASP, a plane-wave PAW code, using vdW-DF2, a nonlocal van der Waals functional, with spin. DFT starts from a learned potential's guess (PET-MAD or PET-OMat) where that lies near the starting structure, and from the starting structure too where the guess goes far. A few collinear magnetic orders are tried wherever a moment survives, and the relaxation keeps the starting symmetry unless such an order lowers it. All this is at 0 K, for perfectly ordered crystals, without zero-point energy, spin–orbit coupling or a Hubbard U. VASP gives the energies, forces and stresses, and our own optimiser moves the atoms and the cell, with the stress corrected for the finite cutoff.", "caveats": ["This functional's exchange is a GGA's, which makes a magnetic insulator's gap far too narrow, or closes it. In our test rev-vdW-DF2 gave NiCl₂ 1.0 eV, where HSE06 gave 4.2."]}, "notes": ["This functional's exchange is a GGA's, which makes a magnetic insulator's gap far too narrow, or closes it. In our test rev-vdW-DF2 gave NiCl₂ 1.0 eV, where HSE06 gave 4.2."], "structure": {"origin_choice": 2, "cell": {"a": 8.933}, "sites": [["Cd", "8a", 0.125, 0.125, 0.125], ["Fe", "16d", 0.5, 0.5, 0.5], ["O", "32e", 0.2682, 0.2682, 0.2682]], "relaxed_in": "vdW-DF2", "starting_structure": "a calculated one from the Materials Project", "before_relaxation": {"space_group": "Fd-3m", "origin_choice": 2, "cell": {"a": 8.736}, "sites": [["Cd", "8a", 0.125, 0.125, 0.125], ["Fe", "16d", 0.5, 0.5, 0.5], ["O", "32e", 0.2672, 0.2672, 0.2672]]}}, "values": {"volume_Å3_per_atom": 12.73, "density_g_per_cm3": 5.37, "formation_energy_eV_per_atom": -1.412, "band_gap_eV": 0.41, "least_direct_gap_eV": 0.46, "magnetic_order": "antiferromagnetic", "net_spin_moment_μB_per_formula_unit": 0.0, "largest_atomic_spin_moment_μB": 3.61}, "notes_on_the_results": {"notes": ["Relaxed CdFe₂O₄: space group Fd-3m, 14 atoms in the primitive cell, 12.73 Å³ per atom, 5.37 g/cm³", "Neighbours: Cd has 4 O at 2.22 Å [CdO₄ tetrahedron]. Fe has 6 O at 2.08 Å [FeO₆ octahedron, angles 81 to 99°]. O has 3 Fe at 2.08 Å and 1 Cd at 2.22 Å. The shortest Fe–Fe distance is 3.16 Å, Cd–Fe 3.70 Å and Cd–Cd 3.87 Å.", "Formation energy: −1.412 eV per atom, from hcp Cd (space group P6_3/mmc), ferromagnetic bcc Fe (space group Im-3m) and O₂ molecules.", "Magnetism: antiferromagnetic, with no net moment. Spins are opposed in 2/3 of the Fe–Fe pairs at 3.16 Å. The spins form (210) layers 1.0 Å apart, two up and two down. The moments within atomic spheres, whose radii are about 0.4 of each atom's shortest bond and so grow with it, are Fe ±3.61, O ±0.07 μB.", "This is the lowest state found from 14 collinear starts. On the structure relaxed from parallel spins, rougher runs with fewer k-points give the states these energies in meV per Fe, by the share of Fe–Fe pairs that are opposed: this order (2/3 at 3.17 Å and 1/3 at 5.49 Å), −156; 2/3 at 3.17 Å and 2/3 at 5.49 Å, −144; half at 3.17 Å and half at 5.49 Å, −107; 1/3 at 3.17 Å and 2/3 at 5.49 Å, −99; parallel, 0. With each relaxed and with the full k-points, this state lies 167 meV per Fe below parallel spins. The list leaves out the state without moments, which lies at +389. In the list, the states at −107 and 0 are metals.", "This order strains the crystal by up to 1.1% and shifts atoms by up to 0.02 Å, which is averaged out in the structure above. Before that averaging, Fe has 6 O (4 at 2.07 and 2 at 2.11 Å).", "Band gap (vdW-DF2): 0.41 eV, indirect. The least direct gap is 0.46 eV. That is in the zone of the magnetic cell, which is twice as large as the crystal's primitive cell and folds its bands."]}, "run_times": {"this_calculation": ["VASP, vdW-DF2 single point, 15 runs (14 atoms): from 39 s (3×3×3 k-mesh, spin-polarised, light settings) to 5.5 min (432 k-points, spin-polarised) on 16 vCPUs, summing to 39 min.", "VASP, vdW-DF2 single point, 5 runs (28 atoms, spin-polarised): from 3.0 min (32 k-points, light settings) to 13 min (216 k-points) on 32 vCPUs, summing to 28 min.", "The learned potential PET-OMat, finite-difference Hessian to precondition DFT's relaxation, 5 runs: from 6 s to 10 s (both of those: 14 atoms) on 4 vCPUs (AMD EPYC), summing to 45 s.", "VASP, vdW-DF2 relaxation, 4 runs (14 atoms): from 4.0 min (5×5×5 k-mesh, 5 steps) to 12 min (4×4×4 k-mesh, spin-polarised, 5 steps) on 16 vCPUs, summing to 28 min.", "VASP, vdW-DF2 relaxation (28 atoms, 36 k-points, spin-polarised, 4 steps): 7.5 min on 32 vCPUs (AMD EPYC).", "VASP, vdW-DF2 single point with band energies (28 atoms, 216 k-points, bands at 74 k-points, spin-polarised): 25 min on 32 vCPUs (Intel Xeon).", "Together these used 50 vCPU-hours."]}}